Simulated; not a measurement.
{"film": "amorphous Ga–Zn oxide (Ga:Zn = 5:1)", "defect": "two H in an oxygen vacancy", "method": "Plane-wave PAW DFT in VASP 6.6.1, with the potentials In_d, Ga_d_GW, Zn, O and H, at 450 eV, in a periodic amorphous cell of about 72 metal atoms, made self-consistent at the one k-point (¼, ¼, ¼). Each run begins with a rough one in PBEsol, which in a charged cell gives a BRMIX warning, as it starts from neutral atoms. Every run is a single point at a structure that r²SCAN relaxed in our DFT code, in a cell that a learned potential had quenched. A defect's structure is a minimum from a search about one site. It needn't be the lowest there, nor its charge the stable one. The cell has one defect for about 100 O, and a uniform background cancels any charge. Its O are matched to the perfect film's by the least movement, which also names any vacant site, and a distance from the defect is from the nearest of that site and its H. r²SCAN and LAK are meta-GGAs, and HSE06 is a screened hybrid. A hyperfine coupling, as ESR or ENDOR sees it, is between the cell's one unpaired electron and a nucleus, with the atoms at rest, scalar relativity and no spin–orbit coupling. It has an isotropic (Fermi contact) part and a dipolar one, and its principal values include both. The core's polarisation is included for O, and left out for the metals. The nuclear g-factors are 5.586 for ¹H, −0.758 for ¹⁷O, 1.231 for ¹¹⁵In, 1.344 for ⁶⁹Ga and 0.350 for ⁶⁷Zn, from PySCF's table. An atom's spin is that within its own sphere, so the atoms' spins add up to less than one, and H's small sphere holds only about 37% of a neutral H atom's. The spread is the share of the atoms over which the spin lies, by the participation ratio of their spins' sizes. The pattern's standard deviation is that in field of all the ESR lines together, resolved splittings included, from the couplings of all the cell's In, Ga and H, taken as those isotopes, over all directions, at a g of 2 and in a much greater field. It isn't one line's width, and where one nucleus gives most of it, ESR may see separate lines. In, Ga and Zn count as bonded to O within 2.65, 2.35 and 2.5 Å, and to H within 2.45, 2.2 and 2.25, and H to O within 1.3.", "film's_making": "The film is modelled by 8 cubic, periodic and stoichiometric cells of 174 atoms, with no surface and no hydrogen of their own. A learned potential cooled each from a melt, at 10 K/ps from 1,900 to 700 K, at no pressure. r²SCAN relaxed the cells to zero pressure, though a cube keeps a shear stress of about 1 GPa, and aged them: it put a vacancy (neutral, and +2) or a proton at each O, or a hydride beside each metal atom, relaxed, undid that and relaxed again, and kept any form that was over 0.04 eV lower with no O–O or metal–metal bond. A wider search can still find lower ones. A sputtered or ALD film isn't made so, and its structure may differ.", "known_errors": "Such a form is almost never the stable one, and many sites have none. Of about 2,100, 99% lay over the mean of the two neighbouring charges in HSE06, and a neutral H atom by 1.7 to 3.2 eV. In eight small radicals in r²SCAN, each element's largest principal values were on average within 3% of those of PySCF with all electrons. In another, whose spin lies in a p orbital of O, r²SCAN's isotropic part there was 50% too large, and HSE06's 4%. At a Zn with spin in its d shell, the core's term that is left out can exceed the isotropic coupling. In six defects' cells in r²SCAN, four k-points moved the largest isotropic coupling by at most 3%, though in three the gap closed, so a larger cell, which wasn't tried, might not hold the electron so. LAK's and HSE06's values are at r²SCAN's structure, and would differ at their own. No second code has repeated a film.", "lab_check": "Against the largest principal values at ten nuclei, of interstitial Zn in ZnSe, H in CaF₂, muonium in MgO and the radicals ZnH, GaO and InO, HSE06's median miss was 5%, with eight within 30%, which passes our bars of 15% and three quarters. r²SCAN's was 5%, and LAK's 6%. But the only Ga and In among them, in GaO and InO, were 46 and 68% too small in HSE06, 30 and 44% in r²SCAN, and 10 and 12% in LAK. We found no measured coupling of a vacancy, or in a film.", "series": "Hyperfine couplings: pairs of H in oxygen vacancies in amorphous Ga–Zn oxide (Ga:Zn = 5:1)", "cell": {"name": "cell 4, site 169", "atoms_with_no_defect": "Ga60 Zn12 O102", "side_Å": 12.78, "film's_density_g/cm³": 5.2}, "charge": "+1", "hydrogen_is": "H₂", "metals_about_the_vacant_site_in_the_perfect_film": "Ga3", "atoms_within_4_Å_of_the_defect_or_described_below,_by_their_numbers_in_this_cell,_xyz_in_Å": "the vacant site: -0.90 1.64 1.49; H 173: 0.00 0.00 0.00; H 174: -0.55 0.34 -0.36; Ga 53: -2.39 2.51 1.60; O 132: -3.23 0.81 1.82; Ga 46: 1.09 3.11 2.12; O 120: 1.66 1.65 1.17; O 115: 0.12 2.91 3.63; O 119: 2.49 -0.93 0.46; O 172: -2.45 -1.53 0.31; O 98: -1.54 0.18 3.80; O 103: 0.36 2.55 -1.88; Ga 37: -2.24 -0.76 2.15; Ga 11: 1.66 2.30 -0.57; O 78: -2.53 3.11 3.43; O 127: 0.65 3.92 0.49; O 109: 0.14 -0.31 -3.14; Ga 59: -1.21 1.92 4.40; O 163: -0.83 -1.98 2.11; O 160: 2.28 0.90 -1.78; O 102: 0.44 -3.08 -0.21; Ga 21: -3.24 -1.09 -1.27; Ga 54: -1.28 -3.00 0.44; Ga 30: 0.98 1.36 -3.15; O 129: -3.68 3.37 0.59; Ga 24: 2.97 0.33 1.70; O 107: -3.88 0.61 -1.27; Zn 64: 1.99 -2.63 1.10; Ga 27: 3.24 -0.54 -1.18; O 81: -2.37 -1.52 -2.93; Ga 25: 1.21 -1.81 -3.09; Ga 51: -1.45 -0.38 -4.13; O 140: 2.68 -2.02 -2.09; O 87: 2.25 -0.20 3.30; Ga 34: -4.73 0.30 3.08; Ga 29: -4.03 2.93 4.93; Ga 14: 1.05 5.66 0.34", "about_this_form": ["The perfect film here is a lower form of the cell, to which the search for this defect led."], "electrons": "one more than O²⁻, OH⁻, H⁻ and H₂ need", "energy_over_the_mean_of_the_two_neighbouring_charges'_forms_in_HSE06_in_dft,_which_is_positive_if_this_form_is_never_the_stable_one_eV": 1.34, "spin's_spread": {"r²SCAN": 0.018, "LAK": 0.019, "HSE06": 0.017}, "atom_with_the_most_spin_in_its_sphere": {"r²SCAN": "Ga 53", "LAK": "Ga 53", "HSE06": "Ga 53"}, "nuclei,_which_are_any_H_and_the_atoms_with_the_most_spin_or_contact_density": [{"nucleus": "¹H of atom 173", "neighbours_(and_how_many_O_each_metal_has)": "no metal; nearest O at 2.62 and 2.70 Å; H at 0.746 Å", "spin_in_s,_p_and_d": {"r²SCAN": "0.003 0.000 0.000", "LAK": "0.004 0.000 0.000", "HSE06": "0.003 0.000 0.000"}, "isotropic_coupling_MHz": {"r²SCAN": 12.0, "LAK": 14.5, "HSE06": 10.2}, "principal_values_MHz": {"r²SCAN": [10.1, 10.8, 15.0], "LAK": [12.6, 13.4, 17.5], "HSE06": [8.3, 8.9, 13.4]}}, {"nucleus": "¹H of atom 174", "neighbours_(and_how_many_O_each_metal_has)": "no metal; nearest O at 2.75 and 2.83 Å; H at 0.746 Å", "spin_in_s,_p_and_d": {"r²SCAN": "0.001 0.000 0.000", "LAK": "0.001 0.000 0.000", "HSE06": "0.001 0.000 0.000"}, "isotropic_coupling_MHz": {"r²SCAN": 3.3, "LAK": 4.2, "HSE06": 2.6}, "principal_values_MHz": {"r²SCAN": [0.4, 1.6, 7.8], "LAK": [1.2, 2.7, 8.6], "HSE06": [-0.4, 0.7, 7.4]}}, {"nucleus": "⁶⁹Ga of atom 53", "neighbours": "O at 1.85, 1.91 and 1.92 Å; nearest metal Zn at 2.86 Å", "from_the_defect_Å": 1.73, "in_the_perfect_film": "O at 1.81, 1.84, 1.89 and 1.89 Å; nearest metal Ga at 2.78 Å", "moved_from_there_Å": 0.23, "spin_in_s,_p_and_d": {"r²SCAN": "0.205 0.139 -0.003", "LAK": "0.207 0.133 -0.005", "HSE06": "0.212 0.138 0.001"}, "isotropic_coupling_MHz": {"r²SCAN": 4039, "LAK": 4169, "HSE06": 4131}, "principal_values_MHz": {"r²SCAN": [3955, 3956, 4207], "LAK": [4081, 4082, 4343], "HSE06": [4045, 4046, 4302]}}, {"nucleus": "¹⁷O of atom 129", "neighbours_(and_how_many_O_each_metal_has)": "Ga at 1.84 Å (5 O), Ga at 1.85 Å (3 O), Zn at 2.04 Å (5 O)", "from_the_defect_Å": 3.39, "in_the_perfect_film": "Ga at 1.81 Å (4 O), Ga at 1.84 Å (5 O), Zn at 2.09 Å (5 O)", "moved_from_there_Å": 0.09, "spin_in_s,_p_and_d": {"r²SCAN": "0.007 0.064 0.000", "LAK": "0.007 0.070 0.000", "HSE06": "0.008 0.061 0.000"}, "isotropic_coupling_MHz": {"r²SCAN": -65.2, "LAK": -66.5, "HSE06": -63.9}, "principal_values_MHz": {"r²SCAN": [-51.8, -52.3, -91.6], "LAK": [-53.3, -53.5, -92.8], "HSE06": [-50.7, -51.4, -89.4]}}, {"nucleus": "¹⁷O of atom 132", "neighbours_(and_how_many_O_each_metal_has)": "Ga at 1.89 Å (5 O), Ga at 1.91 Å (3 O), Ga at 2.03 Å (5 O), Zn at 2.38 Å (5 O)", "from_the_defect_Å": 2.5, "in_the_perfect_film": "Ga at 1.89 Å (4 O), Ga at 1.93 Å (5 O), Ga at 1.95 Å (5 O), Zn at 2.43 Å (5 O)", "moved_from_there_Å": 0.12, "spin_in_s,_p_and_d": {"r²SCAN": "0.007 0.049 0.000", "LAK": "0.007 0.052 0.000", "HSE06": "0.007 0.047 0.000"}, "isotropic_coupling_MHz": {"r²SCAN": -66.1, "LAK": -66.2, "HSE06": -65.7}, "principal_values_MHz": {"r²SCAN": [-55.7, -56.3, -86.3], "LAK": [-56.0, -56.6, -86.1], "HSE06": [-55.3, -56.1, -85.6]}}, {"nucleus": "⁶⁹Ga of atom 34", "neighbours": "O at 1.88, 1.92, 2.00, 2.01 and 2.03 Å; nearest metal Ga at 2.85 Å", "from_the_defect_Å": 4.36, "in_the_perfect_film": "O at 1.90, 1.92, 1.93, 1.96 and 2.07 Å; nearest metal Ga at 2.87 Å", "moved_from_there_Å": 0.22, "spin_in_s,_p_and_d": {"r²SCAN": "0.004 0.003 0.001", "LAK": "0.004 0.003 0.001", "HSE06": "0.004 0.003 0.001"}, "isotropic_coupling_MHz": {"r²SCAN": 81.8, "LAK": 73.1, "HSE06": 67.5}, "principal_values_MHz": {"r²SCAN": [79.3, 79.4, 86.7], "LAK": [70.3, 70.4, 78.5], "HSE06": [65.1, 65.2, 72.3]}}, {"nucleus": "⁶⁹Ga of atom 29", "neighbours": "O at 1.86, 1.92, 1.92, 2.04 and 2.13 Å; nearest metal Ga at 3.01 Å", "from_the_defect_Å": 4.83, "in_the_perfect_film": "O at 1.86, 1.89, 1.92, 2.03 and 2.11 Å; nearest metal Ga at 3.01 Å", "moved_from_there_Å": 0.14, "spin_in_s,_p_and_d": {"r²SCAN": "0.004 0.002 0.001", "LAK": "0.003 0.002 0.001", "HSE06": "0.003 0.002 0.001"}, "isotropic_coupling_MHz": {"r²SCAN": 70.2, "LAK": 61.7, "HSE06": 60.2}, "principal_values_MHz": {"r²SCAN": [68.1, 68.4, 74.1], "LAK": [59.5, 59.8, 65.9], "HSE06": [58.2, 58.4, 64.1]}}, {"nucleus": "⁶⁹Ga of atom 14", "neighbours": "O at 1.79, 1.82, 1.89 and 1.90 Å; nearest metal Ga at 2.89 Å", "from_the_defect_Å": 4.61, "in_the_perfect_film": "O at 1.77, 1.83, 1.91 and 1.95 Å; nearest metal Ga at 2.92 Å", "moved_from_there_Å": 0.15, "spin_in_s,_p_and_d": {"r²SCAN": "0.001 0.001 0.000", "LAK": "0.001 0.001 0.000", "HSE06": "0.001 0.001 0.000"}, "isotropic_coupling_MHz": {"r²SCAN": 23.2, "LAK": 21.9, "HSE06": 19.1}, "principal_values_MHz": {"r²SCAN": [22.4, 22.7, 24.5], "LAK": [21.0, 21.2, 23.5], "HSE06": [18.4, 18.7, 20.3]}}], "ESR_pattern's_standard_deviation_mT": {"whole": {"r²SCAN": 161.5, "LAK": 166.6, "HSE06": 165.1}, "without_the_nucleus_that_adds_most": {"r²SCAN": 4.7, "LAK": 4.2, "HSE06": 3.9}}, "run_times": ["r²SCAN single point with spin, and hyperfine couplings, in VASP (175 atoms): 1,573 s on 16 vCPUs (AMD EPYC).", "LAK single point with spin, and hyperfine couplings, in VASP (175 atoms): 3,025 s on 16 vCPUs (AMD EPYC).", "HSE06 single point with spin, and hyperfine couplings, in VASP (175 atoms): 3,774 s on 32 vCPUs (AMD EPYC)."]}